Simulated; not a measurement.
{"formula": "Cs3Rb3ZnF8", "space_group": "R-3m", "property": "effective masses", "method": {"name": "r²SCAN without spin–orbit coupling or phonons, as the bare bands' conductivity masses, averaged over each edge's carriers at 300 K", "program": "The DFT code and BoltzTraP2 26.3.1", "known_error": "We have no test on bands as narrow as its holes', whose masses depend strongly on the functional, and whose real carriers often hop as small polarons, while in our tests the electrons' masses of 12 semiconductors were 8% off HSE06's."}, "notes": ["A carrier's mass is the harmonic mean over directions.", "The distance to the next band is the least at one k-point, among the states within 0.1 eV of the edge.", "A density-of-states mass gives the effective density of states at 300 K, and can lie under the conductivity mass where a band isn't parabolic.", "Values are capped at 50 mₑ. A heavier mass is only rough, and the interpolation's noise can make it far too light.", "Coordinates of k are in the reciprocal axes of the conventional cell.", "The remaining notes are on the crystal's structure and ground state.", "The gap of a halide in r²SCAN is typically 25 to 35% too narrow, by our tests."], "values": {"electron_mass_mₑ": 0.62, "electron_masses_by_direction_mₑ": {"in the ab plane": 0.59, "along c": 0.7}, "electron_density_of_states_mass_mₑ": 0.61, "effective_density_of_conduction_states_at_300_K_per_cm3": 1.2e+19, "conduction_bottom_at": "Γ", "distance_to_the_next_conduction_band_eV": 1.94, "hole_mass_mₑ": 50, "hole_masses_by_direction_mₑ": {"in the ab plane": "over 50", "along c": 28}, "hole_density_of_states_mass_mₑ": 35, "effective_density_of_valence_states_at_300_K_per_cm3": 5.1e+21, "valence_top_at": "zone-boundary point k = (0, 0.5, 1)", "distance_to_the_next_valence_band_eV": 0.0}, "structure": {"cell": {"a": 7.873, "c": 20.001}, "sites": [["Cs", "9d", 0.5, 0, 0.5], ["Rb", "9e", 0.5, 0, 0], ["Zn", "3a", 0, 0, 0], ["F", "6c", 0, 0, 0.2568], ["F", "18h", 0.1264, 0.8736, 0.0594]], "relaxed_in": "r²SCAN", "starting_structure": "a calculated one from the Alexandria database"}, "ground_state": {"method": "r²SCAN", "program": "dft", "energy_above_hull_meV_per_atom": 55, "magnetic_order": "none"}, "notes_on_the_results": {"notes": ["Holes, whose edge lies at the zone-boundary point k = (0, 0.5, 1): 83 mₑ in the ab plane and 27.6 along c, with a harmonic mean of 49.7. Their density-of-states mass, with all bands and valleys, is 34.5 mₑ. At the edge's own wavevector, the next band lies 0.03 eV lower. Among the states within 0.1 eV of the edge, that vertical distance falls to zero."]}, "run_times": {"this_property": ["r²SCAN single point with band energies, 2 runs (15 atoms, 3×3×3 k-mesh): 10 s (bands at 1 k-point) and 20 s (bands at 24 k-points) on 4 vCPUs (Intel Xeon).", "r²SCAN single point with band energies, 4 runs (15 atoms, 3×3×3 k-mesh): from 8 s (bands at 53 k-points) to 34 s (bands at 320 k-points) on 16 vCPUs (Intel Xeon), summing to 79 s.", "BoltzTraP2, band interpolation and Boltzmann transport (15 atoms, 3 bands, 116 irreducible k-points): 4 s on 4 vCPUs (AMD EPYC).", "Together these used 23 vCPU-minutes."]}}